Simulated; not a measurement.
{"formula": "Ir2Zn3", "space_group": "C2/m", "property": "Bader charges", "method": {"name": "r²SCAN, with Bader's analysis of the density", "program": "our DFT code", "known_error": "In our tests on over 100 crystals, our DFT code's and VASP's mean charges of an element differed by 0.01 e in the median, and by about 0.3 e at most, in perchlorates, where our DFT code's match a calculation with all the electrons."}, "notes": ["Sites are numbered by element in the order of the structure's list, and are given only where an element's atoms differ by 0.05 e or more.", "A Bader charge is not an oxidation state: in a salt it's usually smaller, and in an alloy it also counts how the atoms share the space.", "Our own script averages the atoms' charges, and gives any maximum of the density on a bond between two like atoms of a non-metal or metalloid to those atoms.", "Electrons between the atoms, as in an electride, count as an atom's unless the density has a maximum there.", "The values leave out spin–orbit coupling."], "structure": {"cell": {"a": 8.61, "b": 2.796, "c": 6.68, "beta": 120.21}, "sites": [["Ir", "4i", 0.2071, 0, 0.8078], ["Zn", "2a", 0, 0, 0], ["Zn", "4i", 0.3975, 0, 0.5843]], "relaxed_in": "r²SCAN", "starting_structure": "a calculated one from the Alexandria database"}, "values": {"mean_charges_e": {"Ir": -0.7, "Zn": 0.47}, "charges_of_unlike_sites_e": {"Zn1": 0.53, "Zn2": 0.44}, "mean_basin_volumes_Å3": {"Ir": 18.1, "Zn": 11.1}}, "ground_state": {"method": "r²SCAN", "program": "our DFT code", "energy_above_hull_meV_per_atom": 92, "magnetic_order": "none"}, "run_times": {"this_property": ["Our DFT code, r²SCAN single point with Bader charges (5 atoms, 1,344 k-points): 29 s on 4 vCPUs (AMD EPYC)."]}}